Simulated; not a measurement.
{"formula": "PbB2S4", "space_group": "Cccm", "property": "spin–orbit splittings at the band edges", "method": {"name": "r²SCAN with spin–orbit coupling", "program": "dft", "known_error": "In our tests on 11 semiconductors with no atom heavier than tellurium, r²SCAN's split-off energies were typically 5% under the measured ones (in Carrier and Wei, arXiv:cond-mat/0403409), while its gaps are usually too narrow, and its spin splittings have had only one test against measurement (Sakano et al., arXiv:1205.3005)."}, "notes": ["The bands, and so the gap, were made self-consistent with spin–orbit coupling, with no atom moved.", "The crystal has an inversion, which with time reversal keeps every level twofold, so no band's spins are split.", "Coordinates of k are in the reciprocal axes of the conventional cell.", "The remaining notes are on the crystal's structure and ground state.", "The gap in r²SCAN is typically 20 to 30% too narrow, by our tests.", "With spin–orbit coupling a gap in r²SCAN is usually too narrow, so it needn't be nearer the real one than the gap without."], "structure": {"cell": {"a": 5.177, "b": 10.234, "c": 10.254}, "sites": [["Pb", "4a", 0, 0, 0.25], ["B", "8l", 0.0003, 0.2538, 0], ["S", "8k", 0.25, 0.25, 0.1401], ["S", "8l", 0.2447, 0.89, 0]], "relaxed_in": "r²SCAN", "starting_structure": "a calculated one from the Alexandria database"}, "values": {"r²SCAN_gap_without_the_coupling_eV": 2.33, "r²SCAN_gap_with_the_coupling_eV": 1.92, "valence_top_at": "near k = (0.39, 0, 0)", "conduction_bottom_at": "near k = (0.29, 1, 0)", "valence_spin_splitting_meV": 0, "valence_spin_splitting_coefficient_α_eV_Å": 0, "conduction_spin_splitting_meV": 0, "conduction_spin_splitting_coefficient_α_eV_Å": 0}, "ground_state": {"method": "r²SCAN", "program": "dft", "energy_above_hull_meV_per_atom": 17, "magnetic_order": "none"}, "notes_on_the_results": {"notes": ["Without the coupling, neither edge is a threefold level that lies clear of the other bands, so no split-off energy is given.", "The remaining notes are on the crystal's structure and ground state.", "The crystal lies 17 meV per atom above another structure of this formula, one built by analogy with a form of SrB₂S₄, in space group P2_1/c."]}, "run_times": {"this_property": ["r²SCAN+SOC single point with band energies (14 atoms, 48 k-points, with a search for the band edges over many further k-points): 11 s on 16 vCPUs (Intel Xeon)."]}}